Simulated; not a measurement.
{"formula": "Ca2ZnF6", "space_group": "P2_1/c", "property": "dielectric response", "method": {"name": "r²SCAN perturbation theory, at 0 K", "program": "dft", "known_error": "In our tests against measurements, in r²SCAN, electronic permittivities of main-group and closed-shell compounds were typically 4% too high (65 crystals), and static ones under 20 were 4% off (85, mostly measured at room temperature)."}, "notes": ["The indices and the reflectance, at normal incidence, hold well below the gap and above the vibrations, and the polarisability is by Clausius and Mossotti's relation. A single permittivity is a mean over directions, and the single index and the reflectance follow from the mean electronic permittivity. The principal indices are listed lowest first, and the birefringence is their spread.", "Tensors have x along a and y in the plane of a and b, and a Born tensor is that of the atom at its site's listed position, with a row for each direction of the field. An element's sites are numbered in the structure's order.", "The listed frequencies are harmonic, at Γ and transverse, with each degenerate set given once. Stability away from Γ wasn't calculated.", "The remaining notes are on the crystal's structure and ground state.", "The gap of a halide in r²SCAN is typically 25 to 35% too narrow, by our tests."], "structure": {"cell": {"a": 5.456, "b": 5.793, "c": 8.961, "beta": 119.14}, "sites": [["Ca", "4e", 0.3095, 0.0907, 0.767], ["Zn", "2a", 0, 0, 0], ["F", "4e", 0.0593, 0.083, 0.2282], ["F", "4e", 0.2621, 0.7176, 0.0989], ["F", "4e", 0.355, 0.1728, 0.0538]], "relaxed_in": "r²SCAN", "starting_structure": "a calculated one from the Alexandria database"}, "values": {"static_permittivity": 7.08, "electronic_permittivity": 2.16, "ionic_permittivity": 4.92, "refractive_index": 1.47, "principal_refractive_indices": [1.456, 1.473, 1.48], "birefringence": 0.025, "reflectance_below_the_gap": 0.036, "electronic_polarisability_Å3_per_formula_unit": 8.24, "static_permittivity_tensor": [[6.91, 0, -0.59], [0, 6.49, 0], [-0.59, 0, 7.84]], "electronic_permittivity_tensor": [[2.18, 0, 0.02], [0, 2.17, 0], [0.02, 0, 2.13]], "born_charges_e": [{"site": "Ca", "mean": 2.34, "tensor": [[2.39, -0.03, 0.05], [0.01, 2.43, -0.05], [0.01, -0.13, 2.2]]}, {"site": "Zn", "mean": 2.09, "tensor": [[2.18, -0.07, 0.02], [-0.12, 1.99, 0.02], [0.11, -0.08, 2.11]]}, {"site": "F1", "mean": -1.12, "tensor": [[-1.21, -0.25, 0.14], [-0.26, -1.08, -0.18], [0.12, -0.17, -1.07]]}, {"site": "F2", "mean": -1.15, "tensor": [[-1.06, -0.04, -0.19], [-0.02, -1.34, 0.27], [-0.19, 0.27, -1.03]]}, {"site": "F3", "mean": -1.13, "tensor": [[-1.22, 0.04, -0.01], [0.02, -1.01, -0.1], [0, -0.06, -1.16]]}], "infrared_active_frequencies_cm-1": [91, 97, 116, 126, 164, 165, 183, 184, 194, 197, 213, 220, 225, 249, 260, 273, 283, 316, 324, 344, 346, 359, 390, 391, 397, 423, 438], "permittivity_that_each_adds": [0.08, 0.26, 0.13, 0.0, 0.07, 0.95, 0.01, 0.03, 0.41, 0.05, 0.25, 0.3, 0.04, 0.12, 0.38, 0.7, 0.07, 0.07, 0.04, 0.24, 0.5, 0.01, 0.08, 0.02, 0.03, 0.08, 0.0], "other_optical_frequencies_cm-1": [97, 106, 130, 143, 163, 181, 205, 211, 222, 225, 226, 243, 264, 284, 287, 290, 308, 314, 345, 353, 358, 395, 440, 461], "highest_polar_longitudinal_frequency_cm-1": 502}, "ground_state": {"method": "r²SCAN", "program": "dft", "energy_above_hull_meV_per_atom": 76, "magnetic_order": "none"}, "notes_on_the_results": {"notes": ["Of the 4.92 that the ions add to the mean permittivity, 0.95 comes from the vibration at 165 cm⁻¹ (kinetic energy 57% F and 39% Ca), 0.70 from that at 273 cm⁻¹ (62% F and 34% Ca) and 0.50 from that at 346 cm⁻¹ (57% F, 29% Ca and 14% Zn). The lowest vibration that adds 0.1 or more is at 97 cm⁻¹ (64% Zn and 30% F), and adds 0.26. The polar vibrations' mean frequency, weighted by what each adds and taken over inverse squares, is 195 cm⁻¹. That leaves out those under 97 cm⁻¹, which together add only 0.08.", "The lowest optical vibration's kinetic energy is 41% F, 36% Zn and 23% Ca, and the highest one's 90% F and 10% Ca.", "The structure's symmetry forbids piezoelectricity."]}, "run_times": {"this_property": ["r²SCAN DFPT Γ-point phonons, permittivity and Born charges with their ground state (18 atoms, 36 k-points, further k-points of its own for the field's response): 59 s on 16 vCPUs (Intel Xeon)."]}}